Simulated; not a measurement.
{"series": "Te vacancy at the dislocations of CdTe", "what_changes": "the dislocation", "about": "These values are gathered from the members' own records, and the series may have further members that aren't given here. A pair of members is compared in the methods that have both. The methods disagree on it if two put it in opposite orders, each by more than any stated margin, and it's otherwise too close to tell if one is within that margin. Signs are counted likewise. A percentage is null where the mean size is within the margin. Agreement between methods doesn't show that they're right.", "quantities": [{"quantity": "the binding energy at the best place found, with the Fermi level at mid-gap unless a note says otherwise, in eV (positive for attraction)", "methods_and_checks": ["Plane-wave PAW DFT, on periodic arrays of dislocations 1 to 4 nm apart. r²SCAN relaxed the structures, and the other methods are single points. This kind of calculation missed its small check against measurements. In Si, r²SCAN binds neutral O 44% and neutral B 90% more strongly than measured, and neutral Au 53% more weakly, though measurements average over sites. A weaker check of sites, mostly against images of nitride alloys, passed with 9 of 10: in eight cases in GaN, AlN and diamond (four from one experiment) r²SCAN puts the solute on the observed side of the core, as its size alone would, and in GaN it picks the dislocation that gathers more Al, but not the one that gathers more Mg. Binding energies in other hosts, and the charge levels, are unchecked."], "members": [{"member": "30° Shockley partial (Cd core)", "note": "Its charge is 0 at the core and +2 in the perfect crystal.", "r²SCAN": 0.33, "HSE06": -0.06, "dielectric-dependent r²SCAN hybrid": 0.09}, {"member": "30° Shockley partial (Te core)", "note": "Its charge is +2 at the core and +2 in the perfect crystal. Its Fermi level is 57% of the way up the gap. Its record lists doubts.", "r²SCAN": 1.66, "HSE06": 1.71, "dielectric-dependent r²SCAN hybrid": 1.71}, {"member": "Frank partial of interstitial type (Cd core)", "note": "Its charge is +2 at the core and +2 in the perfect crystal. Its Fermi level is 65% of the way up the gap. Its record lists doubts.", "r²SCAN": 1.36, "HSE06": 1.14, "dielectric-dependent r²SCAN hybrid": 1.15}, {"member": "Frank partial of interstitial type (Te core)", "note": "Its charge is 0 at the core and +2 in the perfect crystal. Its record lists doubts.", "r²SCAN": 2.6, "HSE06": 2.28, "dielectric-dependent r²SCAN hybrid": 2.5}, {"member": "perfect screw dislocation (shuffle set)", "note": "Its charge is +2 at the core and +2 in the perfect crystal. Its record lists doubts.", "r²SCAN": 0.86, "HSE06": 0.97, "dielectric-dependent r²SCAN hybrid": 0.97}], "agreement": {"margin": 0.03, "all methods": {"on_each_member's_sign": {"agree": 4, "disagree": 1}, "on_each_pair's_order": {"agree": 10, "disagree": 0}}, "HSE06 against r²SCAN": {"on_each_member's_sign": {"agree": 4, "disagree": 1}, "on_each_pair's_order": {"agree": 10, "disagree": 0}, "mean_difference": -0.154, "mean_absolute_difference_as_percent_of_the_mean_size": 16.0, "mean_absolute_difference_in_changes_between_members_as_percent_of_their_mean_size": 25.7}, "dielectric-dependent r²SCAN hybrid against r²SCAN": {"on_each_member's_sign": {"agree": 5, "disagree": 0}, "on_each_pair's_order": {"agree": 10, "disagree": 0}, "mean_difference": -0.078, "mean_absolute_difference_as_percent_of_the_mean_size": 10.4, "mean_absolute_difference_in_changes_between_members_as_percent_of_their_mean_size": 18.0}}}]}